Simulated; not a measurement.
{"material": "amorphous Sc₀.₆Zr₀.₄O₁.₇ on 4H-SiC", "family": "amorphous insulators on GaN and silicon carbide", "design": {"channel": "4H-SiC", "host": "Sc", "guest": "Zr", "share": 0.4, "nitrogen": 0}, "what": "one periodic stack of amorphous Sc₀.₆Zr₀.₄O₁.₇ and 4H-SiC(0001), with two interfaces", "formula": "Sc22Zr15C120H24O75Si120", "method": "Quenched from the melt with the learned potential PET-MAD, and partly relaxed in r²SCAN with the channel's inner planes held. The barriers use this stack's line-up, HSE06 edges for the channel, and dielectric-dependent PBE0 edges for the vibrating glass. The channel is two mirrored halves, whose backs are capped with hydrogen and face each other across a gap.", "check_against_measurements": {"summary": "Barriers for holes were compared with 18 photoemission values from three groups, mostly of simple oxides on GaN. A change of insulator within one group's values was 0.63 eV off, against 1.03 eV for predicting no change, but among the metal oxides alone it was hardly better than predicting no change. Barriers for electrons failed the same check (1.6 eV off, no better than no change), and oxynitrides, the interface's own dipole and the other properties are unchecked.", "properties": {"barrier for holes": {"bar": "missed, with an error in a change of 0.63 eV, where 0.5 was allowed and predicting no change gives 1.03", "least_change_taken_as_resolved": "0.65 eV"}}, "failed": {"barrier for electrons": "an error in a change of 1.63 eV, against a bar of 0.50 and 1.60 for predicting no change"}}, "known_limit": "Against 12 measured cases on GaN and SiC, ten of this method's conduction edges were within about 0.8 eV, as often high as low. MgO's was about 3 eV too low, and that of an oxide of Al and Ti 1.5 eV too high. So a change in the barrier for electrons between insulators was no better than predicting none.", "caveats": ["By our own rule, a cell is partly crystallised if its cations' strongest Bragg peak is over half a perfect crystal's. Glassy ones have 0.15 to 0.4 of it, and some lie between.", "The hybrid's gaps of these glasses can miss those of real films by about 2 eV either way. Silica's is 9.9 eV against a measured 8.9 (Afanas'ev and Stesmans, 2000), and MgO's barriers on GaN are 2.3 eV for holes and 0.1 for electrons, against a measured 1.2 and 2.8 (Supardan and colleagues, 2019)."], "quench_ps": 13.8, "partly_crystallised": false, "strongest_bragg_peak_of_the_cations": 0.218, "barriers_ev": {"electrons": 0.631, "holes": 1.867}, "r2scan_gap_at_one_k_point_ev": 2.04, "largest_force_left_ev_angstrom": 0.031, "structure_from_learned_potential": {"lattice_angstrom": [[9.228, 5.328, 0.0], [-9.228, 5.328, 0.0], [0.0, 0.0, 43.806]], "sites_fractional": [["Si", 0.0005, 0.4999, 0.6246], ["Si", 0.1707, 0.8323, 0.6285], ["Si", 0.0002, 0.0001, 0.6249], ["Si", 0.1609, 0.33, 0.6269], ["Si", 0.3326, 0.6685, 0.6249], ["Si", 0.3322, 0.1678, 0.6258], ["Si", 0.4992, 0.5006, 0.6271], ["Si", 0.6641, 0.8324, 0.6252], ["Si", 0.4981, 0.0023, 0.6268], ["Si", 0.6688, 0.3373, 0.6261], ["Si", 0.8331, 0.67, 0.6235], ["Si", 0.8312, 0.1658, 0.6262], ["C", 0.1661, 0.6673, 0.6112], ["C", 0.3313, 0.0003, 0.6121], ["C", 0.1659, 0.1673, 0.6114], ["C", 0.3312, 0.4984, 0.6126], ["C", 0.4998, 0.8358, 0.6114], ["C", 0.5, 0.3347, 0.6121], ["C", 0.6637, 0.6659, 0.6108], ["C", 0.8322, 0.999, 0.6115], ["C", 0.6655, 0.1684, 0.6121], ["C", 0.8344, 0.5021, 0.611], ["C", 0.0041, 0.8348, 0.6118], ["C", 0.9983, 0.3327, 0.6111], ["Si", 0.1665, 0.6672, 0.5682], ["Si", 0.3325, 0.9997, 0.5687], ["Si", 0.1666, 0.1669, 0.5682], ["Si", 0.3328, 0.4993, 0.5687], ["Si", 0.5001, 0.8341, 0.5683], ["Si", 0.5, 0.3336, 0.5686], ["Si", 0.6655, 0.6662, 0.5679], ["Si", 0.833, 0.9998, 0.5682], ["Si", 0.6662, 0.1669, 0.5687], ["Si", 0.8334, 0.5, 0.5679], ["Si", 0.0017, 0.8339, 0.5684], ["Si", 0.9999, 0.3332, 0.5682], ["C", 0.1667, 0.5, 0.5539], ["C", 0.3333, 0.8333, 0.5539], ["C", 0.1667, 1.0, 0.5539], ["C", 0.3333, 0.3333, 0.5539], ["C", 0.5, 0.6667, 0.5539], ["C", 0.5, 0.1667, 0.5539], ["C", 0.6667, 0.5, 0.5539], ["C", 0.8333, 0.8333, 0.5539], ["C", 0.6667, 1.0, 0.5539], ["C", 0.8333, 0.3333, 0.5539], ["C", 0.0, 0.6667, 0.5539], ["C", 0.0, 0.1667, 0.5539], ["Si", 0.1667, 0.5, 0.5106], ["Si", 0.3333, 0.8333, 0.5106], ["Si", 0.1667, 1.0, 0.5106], ["Si", 0.3333, 0.3333, 0.5106], ["Si", 0.5, 0.6667, 0.5106], ["Si", 0.5, 0.1667, 0.5106], ["Si", 0.6667, 0.5, 0.5106], ["Si", 0.8333, 0.8333, 0.5106], ["Si", 0.6667, 1.0, 0.5106], ["Si", 0.8333, 0.3333, 0.5106], ["Si", 0.0, 0.6667, 0.5106], ["Si", 0.0, 0.1667, 0.5106], ["C", 0.1667, 0.6667, 0.4962], ["C", 0.3333, 0.0, 0.4962], ["C", 0.1667, 0.1667, 0.4962], ["C", 0.3333, 0.5, 0.4962], ["C", 0.5, 0.8333, 0.4962], ["C", 0.5, 0.3333, 0.4962], ["C", 0.6667, 0.6667, 0.4962], ["C", 0.8333, 0.0, 0.4962], ["C", 0.6667, 0.1667, 0.4962], ["C", 0.8333, 0.5, 0.4962], ["C", 0.0, 0.8333, 0.4962], ["C", 0.0, 0.3333, 0.4962], ["Si", 0.1667, 0.6667, 0.4531], ["Si", 0.3333, 0.0, 0.4531], ["Si", 0.1667, 0.1667, 0.4531], ["Si", 0.3333, 0.5, 0.4531], ["Si", 0.5, 0.8333, 0.4531], ["Si", 0.5, 0.3333, 0.4531], ["Si", 0.6667, 0.6667, 0.4531], ["Si", 0.8333, 0.0, 0.4531], ["Si", 0.6667, 0.1667, 0.4531], ["Si", 0.8333, 0.5, 0.4531], ["Si", 0.0, 0.8333, 0.4531], ["Si", 0.0, 0.3333, 0.4531], ["C", 1.0, 0.5, 0.4389], ["C", 0.1667, 0.8333, 0.4389], ["C", 0.0, 0.0, 0.4389], ["C", 0.1667, 0.3333, 0.4389], ["C", 0.3333, 0.6667, 0.4389], ["C", 0.3333, 0.1667, 0.4389], ["C", 0.5, 0.5, 0.4389], ["C", 0.6667, 0.8333, 0.4389], ["C", 0.5, 1.0, 0.4389], ["C", 0.6667, 0.3333, 0.4389], ["C", 0.8333, 0.6667, 0.4389], ["C", 0.8333, 0.1667, 0.4389], ["Si", 1.0, 0.5, 0.3957], ["Si", 0.1667, 0.8333, 0.3957], ["Si", 0.0, 0.0, 0.3957], ["Si", 0.1667, 0.3333, 0.3957], ["Si", 0.3333, 0.6667, 0.3957], ["Si", 0.3333, 0.1667, 0.3957], ["Si", 0.5, 0.5, 0.3957], ["Si", 0.6667, 0.8333, 0.3957], ["Si", 0.5, 1.0, 0.3957], ["Si", 0.6667, 0.3333, 0.3957], ["Si", 0.8333, 0.6667, 0.3957], ["Si", 0.8333, 0.1667, 0.3957], ["C", 0.1667, 0.6667, 0.3813], ["C", 0.3333, 0.0, 0.3813], ["C", 0.1667, 0.1667, 0.3813], ["C", 0.3333, 0.5, 0.3813], ["C", 0.5, 0.8333, 0.3813], ["C", 0.5, 0.3333, 0.3813], ["C", 0.6667, 0.6667, 0.3813], ["C", 0.8333, 0.0, 0.3813], ["C", 0.6667, 0.1667, 0.3813], ["C", 0.8333, 0.5, 0.3813], ["C", 0.0, 0.8333, 0.3813], ["C", 0.0, 0.3333, 0.3813], ["H", 0.1667, 0.6667, 0.3569], ["H", 0.3333, 0.0, 0.3569], ["H", 0.1667, 0.1667, 0.3569], ["H", 0.3333, 0.5, 0.3569], ["H", 0.5, 0.8333, 0.3569], ["H", 0.5, 0.3333, 0.3569], ["H", 0.6667, 0.6667, 0.3569], ["H", 0.8333, 0.0, 0.3569], ["H", 0.6667, 0.1667, 0.3569], ["H", 0.8333, 0.5, 0.3569], ["H", 0.0, 0.8333, 0.3569], ["H", 0.0, 0.3333, 0.3569], ["Si", 0.0028, 0.5056, 0.9998], ["Si", 0.1665, 0.8385, 0.9999], ["Si", 0.9984, 0.9969, 0.0005], ["Si", 0.1655, 0.336, 0.0067], ["Si", 0.334, 0.6767, 0.9982], ["Si", 0.3396, 0.174, 0.9981], ["Si", 0.5003, 0.5042, 0.9982], ["Si", 0.6683, 0.8367, 0.9985], ["Si", 0.4995, 0.0048, 0.9985], ["Si", 0.6706, 0.3397, 0.0009], ["Si", 0.8352, 0.6664, 0.0001], ["Si", 0.8311, 0.1659, 0.9994], ["C", 0.1684, 0.6719, 0.014], ["C", 0.3338, 0.0056, 0.0137], ["C", 0.1685, 0.1686, 0.0129], ["C", 0.3335, 0.5056, 0.013], ["C", 0.5018, 0.8384, 0.0135], ["C", 0.5014, 0.339, 0.0138], ["C", 0.6668, 0.668, 0.0132], ["C", 0.8343, 0.0015, 0.0143], ["C", 0.6665, 0.1692, 0.0139], ["C", 0.8363, 0.5027, 0.0153], ["C", 0.9997, 0.8339, 0.0151], ["C", 0.9986, 0.335, 0.0142], ["Si", 0.1672, 0.6682, 0.0572], ["Si", 0.3339, 0.0012, 0.057], ["Si", 0.1672, 0.1664, 0.0577], ["Si", 0.334, 0.5018, 0.0576], ["Si", 0.5004, 0.8347, 0.0568], ["Si", 0.5005, 0.3344, 0.0571], ["Si", 0.6667, 0.6667, 0.0568], ["Si", 0.8326, 0.9995, 0.0573], ["Si", 0.6661, 0.1664, 0.0571], ["Si", 0.8339, 0.5008, 0.0578], ["Si", 0.9995, 0.8328, 0.0577], ["Si", 0.9992, 0.3335, 0.0581], ["C", 0.1667, 0.5, 0.0717], ["C", 0.3333, 0.8333, 0.0717], ["C", 0.1667, 1.0, 0.0717], ["C", 0.3333, 0.3333, 0.0717], ["C", 0.5, 0.6667, 0.0717], ["C", 0.5, 0.1667, 0.0717], ["C", 0.6667, 0.5, 0.0717], ["C", 0.8333, 0.8333, 0.0717], ["C", 0.6667, 1.0, 0.0717], ["C", 0.8333, 0.3333, 0.0717], ["C", 0.0, 0.6667, 0.0717], ["C", 0.0, 0.1667, 0.0717], ["Si", 0.1667, 0.5, 0.115], ["Si", 0.3333, 0.8333, 0.115], ["Si", 0.1667, 1.0, 0.115], ["Si", 0.3333, 0.3333, 0.115], ["Si", 0.5, 0.6667, 0.115], ["Si", 0.5, 0.1667, 0.115], ["Si", 0.6667, 0.5, 0.115], ["Si", 0.8333, 0.8333, 0.115], ["Si", 0.6667, 1.0, 0.115], ["Si", 0.8333, 0.3333, 0.115], ["Si", 0.0, 0.6667, 0.115], ["Si", 0.0, 0.1667, 0.115], ["C", 0.1667, 0.6667, 0.1294], ["C", 0.3333, 0.0, 0.1294], ["C", 0.1667, 0.1667, 0.1294], ["C", 0.3333, 0.5, 0.1294], ["C", 0.5, 0.8333, 0.1294], ["C", 0.5, 0.3333, 0.1294], ["C", 0.6667, 0.6667, 0.1294], ["C", 0.8333, 0.0, 0.1294], ["C", 0.6667, 0.1667, 0.1294], ["C", 0.8333, 0.5, 0.1294], ["C", 0.0, 0.8333, 0.1294], ["C", 0.0, 0.3333, 0.1294], ["Si", 0.1667, 0.6667, 0.1724], ["Si", 0.3333, 0.0, 0.1724], ["Si", 0.1667, 0.1667, 0.1724], ["Si", 0.3333, 0.5, 0.1724], ["Si", 0.5, 0.8333, 0.1724], ["Si", 0.5, 0.3333, 0.1724], ["Si", 0.6667, 0.6667, 0.1724], ["Si", 0.8333, 0.0, 0.1724], ["Si", 0.6667, 0.1667, 0.1724], ["Si", 0.8333, 0.5, 0.1724], ["Si", 0.0, 0.8333, 0.1724], ["Si", 0.0, 0.3333, 0.1724], ["C", 1.0, 0.5, 0.1867], ["C", 0.1667, 0.8333, 0.1867], ["C", 0.0, 0.0, 0.1867], ["C", 0.1667, 0.3333, 0.1867], ["C", 0.3333, 0.6667, 0.1867], ["C", 0.3333, 0.1667, 0.1867], ["C", 0.5, 0.5, 0.1867], ["C", 0.6667, 0.8333, 0.1867], ["C", 0.5, 1.0, 0.1867], ["C", 0.6667, 0.3333, 0.1867], ["C", 0.8333, 0.6667, 0.1867], ["C", 0.8333, 0.1667, 0.1867], ["Si", 1.0, 0.5, 0.2299], ["Si", 0.1667, 0.8333, 0.2299], ["Si", 0.0, 0.0, 0.2299], ["Si", 0.1667, 0.3333, 0.2299], ["Si", 0.3333, 0.6667, 0.2299], ["Si", 0.3333, 0.1667, 0.2299], ["Si", 0.5, 0.5, 0.2299], ["Si", 0.6667, 0.8333, 0.2299], ["Si", 0.5, 1.0, 0.2299], ["Si", 0.6667, 0.3333, 0.2299], ["Si", 0.8333, 0.6667, 0.2299], ["Si", 0.8333, 0.1667, 0.2299], ["C", 0.1667, 0.6667, 0.2443], ["C", 0.3333, 0.0, 0.2443], ["C", 0.1667, 0.1667, 0.2443], ["C", 0.3333, 0.5, 0.2443], ["C", 0.5, 0.8333, 0.2443], ["C", 0.5, 0.3333, 0.2443], ["C", 0.6667, 0.6667, 0.2443], ["C", 0.8333, 0.0, 0.2443], ["C", 0.6667, 0.1667, 0.2443], ["C", 0.8333, 0.5, 0.2443], ["C", 0.0, 0.8333, 0.2443], ["C", 0.0, 0.3333, 0.2443], ["H", 0.1667, 0.6667, 0.2687], ["H", 0.3333, 0.0, 0.2687], ["H", 0.1667, 0.1667, 0.2687], ["H", 0.3333, 0.5, 0.2687], ["H", 0.5, 0.8333, 0.2687], ["H", 0.5, 0.3333, 0.2687], ["H", 0.6667, 0.6667, 0.2687], ["H", 0.8333, 0.0, 0.2687], ["H", 0.6667, 0.1667, 0.2687], ["H", 0.8333, 0.5, 0.2687], ["H", 0.0, 0.8333, 0.2687], ["H", 0.0, 0.3333, 0.2687], ["O", 0.1294, 0.7852, 0.9051], ["O", 0.2288, 0.1266, 0.8332], ["O", 0.8323, 0.1661, 0.6629], ["Zr", 0.1369, 0.3658, 0.8931], ["O", 0.5704, 0.1767, 0.7848], ["O", 0.0803, 0.331, 0.8452], ["O", 0.6771, 0.3502, 0.9637], ["Sc", 0.4715, 0.6591, 0.691], ["O", 0.6801, 0.4439, 0.7208], ["O", 0.2243, 0.6552, 0.8568], ["O", 0.0031, 0.4558, 0.8967], ["O", 0.339, 0.3172, 0.7177], ["Zr", 0.8764, 0.8023, 0.8117], ["O", 0.0833, 0.6237, 0.8091], ["O", 0.1633, 0.8456, 0.9625], ["O", 0.7982, 0.1901, 0.7278], ["O", 0.9991, 0.4984, 0.6628], ["O", 0.3331, 0.6752, 0.6621], ["O", 0.5001, 0.5041, 0.6652], ["Zr", 0.6873, 0.2749, 0.7461], ["O", 0.0013, 0.9852, 0.9634], ["Sc", 0.2311, 0.8463, 0.8136], ["Sc", 0.3468, 0.3415, 0.9304], ["O", 0.4862, 0.0032, 0.6636], ["O", 0.1943, 0.5377, 0.7709], ["Zr", 0.0678, 0.1517, 0.8189], ["Sc", 0.7233, 0.6242, 0.7497], ["O", 0.0392, 0.8012, 0.8397], ["O", 0.622, 0.6989, 0.8911], ["Sc", 0.3784, 0.1681, 0.7979], ["Sc", 0.9039, 0.1087, 0.7548], ["O", 0.8495, 0.3996, 0.7766], ["Zr", 0.5825, 0.0116, 0.8156], ["O", 0.4806, 0.508, 0.9608], ["Sc", 0.4996, 0.3249, 0.6922], ["O", 0.0027, 0.5013, 0.9633], ["Zr", 0.1548, 0.1565, 0.6955], ["O", 0.2326, 0.9716, 0.7806], ["Sc", 0.9352, 0.0984, 0.9352], ["O", 0.0715, 0.2574, 0.7236], ["O", 0.9832, 0.9926, 0.7838], ["Zr", 0.3748, 0.1821, 0.8697], ["Sc", 0.6694, 0.537, 0.8778], ["O", 0.4868, 0.0138, 0.9611], ["Zr", 0.1836, 0.5123, 0.817], ["O", 0.7337, 0.2024, 0.8338], ["Sc", 0.953, 0.3048, 0.6937], ["O", 0.6925, 0.9912, 0.7763], ["O", 0.9708, 0.4868, 0.7176], ["Zr", 0.2517, 0.4008, 0.7506], ["O", 0.5042, 0.1603, 0.7177], ["O", 0.8336, 0.1632, 0.9628], ["O", 0.0504, 0.2667, 0.7839], ["Sc", 0.0739, 0.8902, 0.7463], ["O", 0.1392, 0.3091, 0.6642], ["O", 0.8553, 0.6178, 0.9037], ["O", 0.7156, 0.2786, 0.9088], ["Zr", 0.3653, 0.9609, 0.7014], ["Sc", 0.0303, 0.5825, 0.7622], ["Sc", 0.7761, 0.923, 0.8765], ["O", 0.211, 0.0186, 0.7139], ["O", 0.6513, 0.7419, 0.7213], ["Sc", 0.5084, 0.6944, 0.9342], ["O", 0.234, 0.2321, 0.8886], ["O", 0.5204, 0.3405, 0.8371], ["O", 0.8319, 0.4737, 0.8534], ["O", 0.8979, 0.9754, 0.8393], ["Sc", 0.323, 0.8608, 0.9297], ["O", 0.4567, 0.8442, 0.7205], ["Zr", 0.0297, 0.6463, 0.8689], ["O", 0.3299, 0.1766, 0.6637], ["Sc", 0.7232, 0.3727, 0.8139], ["O", 0.3556, 0.1963, 0.9607], ["O", 0.1693, 0.7633, 0.7307], ["O", 0.9275, 0.7111, 0.7746], ["Zr", 0.9845, 0.8111, 0.9322], ["Sc", 0.1713, 0.6357, 0.696], ["O", 0.3875, 0.056, 0.9032], ["O", 0.6878, 0.736, 0.7854], ["O", 0.4053, 0.0281, 0.8332], ["Sc", 0.8274, 0.2841, 0.8739], ["O", 0.3226, 0.325, 0.7888], ["Sc", 0.8444, 0.5358, 0.6894], ["O", 0.3863, 0.5644, 0.8312], ["O", 0.51, 0.3534, 0.9024], ["O", 0.999, 0.9969, 0.6628], ["O", 0.7053, 0.636, 0.8363], ["O", 0.8901, 0.1454, 0.8919], ["Zr", 0.5239, 0.5238, 0.8053], ["O", 0.5987, 0.8918, 0.8497], ["O", 0.4575, 0.5751, 0.7633], ["O", 0.8476, 0.66, 0.9628], ["Zr", 0.829, 0.8375, 0.6913], ["O", 0.6785, 0.3612, 0.6635], ["O", 0.128, 0.2861, 0.9366], ["Zr", 0.5287, 0.7969, 0.7594], ["O", 0.4113, 0.8235, 0.7937], ["O", 0.954, 0.9918, 0.7222], ["Sc", 0.4377, 0.7037, 0.8695], ["O", 0.2837, 0.5467, 0.7137], ["O", 0.3369, 0.5165, 0.904], ["Sc", 0.5358, 0.1928, 0.9335], ["O", 0.6333, 0.4507, 0.7802], ["O", 0.8895, 0.7175, 0.7168], ["O", 0.668, 0.8336, 0.9615], ["O", 0.91, 0.9182, 0.9087], ["O", 0.185, 0.8219, 0.6661], ["O", 0.4544, 0.8145, 0.9074], ["Sc", 0.8514, 0.4592, 0.9338], ["O", 0.3422, 0.6944, 0.9612], ["O", 0.8335, 0.6815, 0.6609], ["O", 0.66, 0.8188, 0.6629]]}, "structure_after_r2scan": {"lattice_angstrom": [[9.228, 5.328, 0.0], [-9.228, 5.328, 0.0], [0.0, 0.0, 43.806]], "sites_fractional": [["Si", 0.0003, 0.4976, 0.6246], ["Si", 0.1704, 0.8297, 0.6284], ["Si", 0.9989, 0.997, 0.6248], ["Si", 0.1602, 0.3268, 0.627], ["Si", 0.332, 0.6658, 0.6249], ["Si", 0.3313, 0.1648, 0.6256], ["Si", 0.4986, 0.4978, 0.6268], ["Si", 0.6639, 0.8302, 0.6253], ["Si", 0.4981, 0.0001, 0.6266], ["Si", 0.6681, 0.3347, 0.6258], ["Si", 0.8325, 0.6673, 0.6234], ["Si", 0.8303, 0.1637, 0.6261], ["C", 0.1659, 0.6649, 0.6112], ["C", 0.3312, 0.9982, 0.612], ["C", 0.1651, 0.1645, 0.6115], ["C", 0.3305, 0.4961, 0.6126], ["C", 0.4994, 0.8335, 0.6116], ["C", 0.4992, 0.3321, 0.612], ["C", 0.6636, 0.6639, 0.6109], ["C", 0.8316, 0.9971, 0.6116], ["C", 0.6652, 0.1663, 0.6119], ["C", 0.8341, 0.5001, 0.611], ["C", 0.0033, 0.8323, 0.6118], ["C", 0.9979, 0.3305, 0.6112], ["Si", 0.1665, 0.6667, 0.5682], ["Si", 0.3324, 0.9993, 0.5687], ["Si", 0.1664, 0.1664, 0.5683], ["Si", 0.3325, 0.4988, 0.5688], ["Si", 0.5001, 0.8337, 0.5684], ["Si", 0.4998, 0.3331, 0.5685], ["Si", 0.6655, 0.6659, 0.568], ["Si", 0.8328, 0.9994, 0.5683], ["Si", 0.6661, 0.1665, 0.5686], ["Si", 0.8334, 0.4997, 0.5679], ["Si", 0.0016, 0.8334, 0.5684], ["Si", 0.9999, 0.3328, 0.5683], ["C", 0.1667, 0.5, 0.5539], ["C", 0.3333, 0.8333, 0.5539], ["C", 0.1667, 1.0, 0.5539], ["C", 0.3333, 0.3333, 0.5539], ["C", 0.5, 0.6667, 0.5539], ["C", 0.5, 0.1667, 0.5539], ["C", 0.6667, 0.5, 0.5539], ["C", 0.8333, 0.8333, 0.5539], ["C", 0.6667, 1.0, 0.5539], ["C", 0.8333, 0.3333, 0.5539], ["C", 0.0, 0.6667, 0.5539], ["C", 0.0, 0.1667, 0.5539], ["Si", 0.1667, 0.5, 0.5106], ["Si", 0.3333, 0.8333, 0.5106], ["Si", 0.1667, 1.0, 0.5106], ["Si", 0.3333, 0.3333, 0.5106], ["Si", 0.5, 0.6667, 0.5106], ["Si", 0.5, 0.1667, 0.5106], ["Si", 0.6667, 0.5, 0.5106], ["Si", 0.8333, 0.8333, 0.5106], ["Si", 0.6667, 1.0, 0.5106], ["Si", 0.8333, 0.3333, 0.5106], ["Si", 0.0, 0.6667, 0.5106], ["Si", 0.0, 0.1667, 0.5106], ["C", 0.1667, 0.6667, 0.4962], ["C", 0.3333, 0.0, 0.4962], ["C", 0.1667, 0.1667, 0.4962], ["C", 0.3333, 0.5, 0.4962], ["C", 0.5, 0.8333, 0.4962], ["C", 0.5, 0.3333, 0.4962], ["C", 0.6667, 0.6667, 0.4962], ["C", 0.8333, 0.0, 0.4962], ["C", 0.6667, 0.1667, 0.4962], ["C", 0.8333, 0.5, 0.4962], ["C", 0.0, 0.8333, 0.4962], ["C", 0.0, 0.3333, 0.4962], ["Si", 0.1667, 0.6667, 0.4531], ["Si", 0.3333, 0.0, 0.4531], ["Si", 0.1667, 0.1667, 0.4531], ["Si", 0.3333, 0.5, 0.4531], ["Si", 0.5, 0.8333, 0.4531], ["Si", 0.5, 0.3333, 0.4531], ["Si", 0.6667, 0.6667, 0.4531], ["Si", 0.8333, 0.0, 0.4531], ["Si", 0.6667, 0.1667, 0.4531], ["Si", 0.8333, 0.5, 0.4531], ["Si", 0.0, 0.8333, 0.4531], ["Si", 0.0, 0.3333, 0.4531], ["C", 1.0, 0.5, 0.4389], ["C", 0.1667, 0.8333, 0.4389], ["C", 0.0, 0.0, 0.4389], ["C", 0.1667, 0.3333, 0.4389], ["C", 0.3333, 0.6667, 0.4389], ["C", 0.3333, 0.1667, 0.4389], ["C", 0.5, 0.5, 0.4389], ["C", 0.6667, 0.8333, 0.4389], ["C", 0.5, 1.0, 0.4389], ["C", 0.6667, 0.3333, 0.4389], ["C", 0.8333, 0.6667, 0.4389], ["C", 0.8333, 0.1667, 0.4389], ["Si", 1.0, 0.5, 0.3957], ["Si", 0.1667, 0.8333, 0.3957], ["Si", 0.0, 0.0, 0.3957], ["Si", 0.1667, 0.3333, 0.3957], ["Si", 0.3333, 0.6667, 0.3957], ["Si", 0.3333, 0.1667, 0.3957], ["Si", 0.5, 0.5, 0.3957], ["Si", 0.6667, 0.8333, 0.3957], ["Si", 0.5, 1.0, 0.3957], ["Si", 0.6667, 0.3333, 0.3957], ["Si", 0.8333, 0.6667, 0.3957], ["Si", 0.8333, 0.1667, 0.3957], ["C", 0.1667, 0.6667, 0.3813], ["C", 0.3333, 0.0, 0.3813], ["C", 0.1667, 0.1667, 0.3813], ["C", 0.3333, 0.5, 0.3813], ["C", 0.5, 0.8333, 0.3813], ["C", 0.5, 0.3333, 0.3813], ["C", 0.6667, 0.6667, 0.3813], ["C", 0.8333, 0.0, 0.3813], ["C", 0.6667, 0.1667, 0.3813], ["C", 0.8333, 0.5, 0.3813], ["C", 0.0, 0.8333, 0.3813], ["C", 0.0, 0.3333, 0.3813], ["H", 0.1667, 0.6667, 0.3569], ["H", 0.3333, 0.0, 0.3569], ["H", 0.1667, 0.1667, 0.3569], ["H", 0.3333, 0.5, 0.3569], ["H", 0.5, 0.8333, 0.3569], ["H", 0.5, 0.3333, 0.3569], ["H", 0.6667, 0.6667, 0.3569], ["H", 0.8333, 0.0, 0.3569], ["H", 0.6667, 0.1667, 0.3569], ["H", 0.8333, 0.5, 0.3569], ["H", 0.0, 0.8333, 0.3569], ["H", 0.0, 0.3333, 0.3569], ["Si", 0.003, 0.5035, 0.9999], ["Si", 0.1665, 0.8361, 1.0], ["Si", 0.9987, 0.9946, 0.0005], ["Si", 0.1651, 0.3342, 0.0061], ["Si", 0.3341, 0.6739, 0.9984], ["Si", 0.3394, 0.1714, 0.9982], ["Si", 0.5, 0.5014, 0.9983], ["Si", 0.6683, 0.8349, 0.9984], ["Si", 0.4993, 0.002, 0.9987], ["Si", 0.6706, 0.3372, 0.0006], ["Si", 0.8347, 0.6646, 0.0003], ["Si", 0.8319, 0.1648, 0.9993], ["C", 0.1685, 0.67, 0.0141], ["C", 0.3338, 0.0033, 0.0137], ["C", 0.1684, 0.167, 0.0129], ["C", 0.3332, 0.5032, 0.0131], ["C", 0.502, 0.8364, 0.0135], ["C", 0.5019, 0.3369, 0.0138], ["C", 0.6665, 0.6665, 0.0132], ["C", 0.8345, 0.9999, 0.0141], ["C", 0.6666, 0.1673, 0.0138], ["C", 0.8359, 0.5007, 0.0152], ["C", 0.9999, 0.832, 0.0152], ["C", 0.9989, 0.3335, 0.0144], ["Si", 0.1672, 0.6678, 0.0571], ["Si", 0.3338, 0.0008, 0.0569], ["Si", 0.167, 0.1662, 0.0576], ["Si", 0.3336, 0.5012, 0.0576], ["Si", 0.5004, 0.8344, 0.0567], ["Si", 0.5007, 0.3341, 0.057], ["Si", 0.6667, 0.6663, 0.0567], ["Si", 0.8326, 0.9991, 0.0571], ["Si", 0.6662, 0.166, 0.057], ["Si", 0.8338, 0.5004, 0.0576], ["Si", 0.9995, 0.8324, 0.0577], ["Si", 0.9993, 0.3332, 0.058], ["C", 0.1667, 0.5, 0.0717], ["C", 0.3333, 0.8333, 0.0717], ["C", 0.1667, 1.0, 0.0717], ["C", 0.3333, 0.3333, 0.0717], ["C", 0.5, 0.6667, 0.0717], ["C", 0.5, 0.1667, 0.0717], ["C", 0.6667, 0.5, 0.0717], ["C", 0.8333, 0.8333, 0.0717], ["C", 0.6667, 1.0, 0.0717], ["C", 0.8333, 0.3333, 0.0717], ["C", 0.0, 0.6667, 0.0717], ["C", 0.0, 0.1667, 0.0717], ["Si", 0.1667, 0.5, 0.115], ["Si", 0.3333, 0.8333, 0.115], ["Si", 0.1667, 1.0, 0.115], ["Si", 0.3333, 0.3333, 0.115], ["Si", 0.5, 0.6667, 0.115], ["Si", 0.5, 0.1667, 0.115], ["Si", 0.6667, 0.5, 0.115], ["Si", 0.8333, 0.8333, 0.115], ["Si", 0.6667, 1.0, 0.115], ["Si", 0.8333, 0.3333, 0.115], ["Si", 0.0, 0.6667, 0.115], ["Si", 0.0, 0.1667, 0.115], ["C", 0.1667, 0.6667, 0.1294], ["C", 0.3333, 0.0, 0.1294], ["C", 0.1667, 0.1667, 0.1294], ["C", 0.3333, 0.5, 0.1294], ["C", 0.5, 0.8333, 0.1294], ["C", 0.5, 0.3333, 0.1294], ["C", 0.6667, 0.6667, 0.1294], ["C", 0.8333, 0.0, 0.1294], ["C", 0.6667, 0.1667, 0.1294], ["C", 0.8333, 0.5, 0.1294], ["C", 0.0, 0.8333, 0.1294], ["C", 0.0, 0.3333, 0.1294], ["Si", 0.1667, 0.6667, 0.1724], ["Si", 0.3333, 0.0, 0.1724], ["Si", 0.1667, 0.1667, 0.1724], ["Si", 0.3333, 0.5, 0.1724], ["Si", 0.5, 0.8333, 0.1724], ["Si", 0.5, 0.3333, 0.1724], ["Si", 0.6667, 0.6667, 0.1724], ["Si", 0.8333, 0.0, 0.1724], ["Si", 0.6667, 0.1667, 0.1724], ["Si", 0.8333, 0.5, 0.1724], ["Si", 0.0, 0.8333, 0.1724], ["Si", 0.0, 0.3333, 0.1724], ["C", 1.0, 0.5, 0.1867], ["C", 0.1667, 0.8333, 0.1867], ["C", 0.0, 0.0, 0.1867], ["C", 0.1667, 0.3333, 0.1867], ["C", 0.3333, 0.6667, 0.1867], ["C", 0.3333, 0.1667, 0.1867], ["C", 0.5, 0.5, 0.1867], ["C", 0.6667, 0.8333, 0.1867], ["C", 0.5, 1.0, 0.1867], ["C", 0.6667, 0.3333, 0.1867], ["C", 0.8333, 0.6667, 0.1867], ["C", 0.8333, 0.1667, 0.1867], ["Si", 1.0, 0.5, 0.2299], ["Si", 0.1667, 0.8333, 0.2299], ["Si", 0.0, 0.0, 0.2299], ["Si", 0.1667, 0.3333, 0.2299], ["Si", 0.3333, 0.6667, 0.2299], ["Si", 0.3333, 0.1667, 0.2299], ["Si", 0.5, 0.5, 0.2299], ["Si", 0.6667, 0.8333, 0.2299], ["Si", 0.5, 1.0, 0.2299], ["Si", 0.6667, 0.3333, 0.2299], ["Si", 0.8333, 0.6667, 0.2299], ["Si", 0.8333, 0.1667, 0.2299], ["C", 0.1667, 0.6667, 0.2443], ["C", 0.3333, 0.0, 0.2443], ["C", 0.1667, 0.1667, 0.2443], ["C", 0.3333, 0.5, 0.2443], ["C", 0.5, 0.8333, 0.2443], ["C", 0.5, 0.3333, 0.2443], ["C", 0.6667, 0.6667, 0.2443], ["C", 0.8333, 0.0, 0.2443], ["C", 0.6667, 0.1667, 0.2443], ["C", 0.8333, 0.5, 0.2443], ["C", 0.0, 0.8333, 0.2443], ["C", 0.0, 0.3333, 0.2443], ["H", 0.1667, 0.6667, 0.2687], ["H", 0.3333, 0.0, 0.2687], ["H", 0.1667, 0.1667, 0.2687], ["H", 0.3333, 0.5, 0.2687], ["H", 0.5, 0.8333, 0.2687], ["H", 0.5, 0.3333, 0.2687], ["H", 0.6667, 0.6667, 0.2687], ["H", 0.8333, 0.0, 0.2687], ["H", 0.6667, 0.1667, 0.2687], ["H", 0.8333, 0.5, 0.2687], ["H", 0.0, 0.8333, 0.2687], ["H", 0.0, 0.3333, 0.2687], ["O", 0.1283, 0.7722, 0.9055], ["O", 0.2275, 0.1099, 0.8335], ["O", 0.8295, 0.1627, 0.6628], ["Zr", 0.1379, 0.3556, 0.8929], ["O", 0.5689, 0.1623, 0.7848], ["O", 0.0794, 0.3156, 0.8454], ["O", 0.6771, 0.3439, 0.9633], ["Sc", 0.4698, 0.6501, 0.6905], ["O", 0.6794, 0.434, 0.7207], ["O", 0.2218, 0.6388, 0.8571], ["O", 0.9999, 0.4402, 0.897], ["O", 0.3382, 0.3077, 0.7176], ["Zr", 0.8752, 0.7886, 0.8117], ["O", 0.0835, 0.6108, 0.8091], ["O", 0.1633, 0.8409, 0.9626], ["O", 0.7982, 0.1816, 0.7282], ["O", 0.9991, 0.4949, 0.6627], ["O", 0.332, 0.6694, 0.6623], ["O", 0.4989, 0.4985, 0.665], ["Zr", 0.6836, 0.2632, 0.7461], ["O", 0.0012, 0.9797, 0.9634], ["Sc", 0.2313, 0.834, 0.8141], ["Sc", 0.346, 0.3336, 0.9305], ["O", 0.4877, 0.0006, 0.6635], ["O", 0.193, 0.5252, 0.7708], ["Zr", 0.0697, 0.1392, 0.8182], ["Sc", 0.7209, 0.6117, 0.7496], ["O", 0.0365, 0.785, 0.8399], ["O", 0.62, 0.6865, 0.8911], ["Sc", 0.3773, 0.1545, 0.7981], ["Sc", 0.9025, 0.0976, 0.7548], ["O", 0.8475, 0.3887, 0.7764], ["Zr", 0.5819, 0.9986, 0.8152], ["O", 0.48, 0.5024, 0.9609], ["Sc", 0.4995, 0.3179, 0.6918], ["O", 0.0049, 0.4993, 0.9634], ["Zr", 0.1531, 0.1464, 0.6952], ["O", 0.2312, 0.9575, 0.7809], ["Sc", 0.9303, 0.087, 0.9354], ["O", 0.07, 0.2461, 0.7236], ["O", 0.9833, 0.98, 0.7835], ["Zr", 0.3732, 0.1696, 0.8696], ["Sc", 0.669, 0.5258, 0.8786], ["O", 0.4867, 0.0073, 0.9611], ["Zr", 0.182, 0.4976, 0.8168], ["O", 0.7337, 0.1895, 0.8333], ["Sc", 0.9535, 0.2967, 0.6935], ["O", 0.6885, 0.9745, 0.776], ["O", 0.9704, 0.4773, 0.7175], ["Zr", 0.2506, 0.3889, 0.7503], ["O", 0.5029, 0.152, 0.7173], ["O", 0.837, 0.164, 0.9626], ["O", 0.0465, 0.2549, 0.7841], ["Sc", 0.0726, 0.8788, 0.7461], ["O", 0.1374, 0.3023, 0.6644], ["O", 0.8549, 0.604, 0.9042], ["O", 0.7119, 0.2644, 0.9086], ["Zr", 0.3661, 0.953, 0.7008], ["Sc", 0.0292, 0.5705, 0.7624], ["Sc", 0.7772, 0.9133, 0.8761], ["O", 0.2107, 0.0097, 0.714], ["O", 0.6473, 0.7284, 0.7213], ["Sc", 0.5084, 0.6869, 0.9345], ["O", 0.2349, 0.2232, 0.8885], ["O", 0.5183, 0.3256, 0.8366], ["O", 0.8317, 0.4599, 0.8536], ["O", 0.8995, 0.9627, 0.8391], ["Sc", 0.3217, 0.8504, 0.9302], ["O", 0.453, 0.8335, 0.7206], ["Zr", 0.0286, 0.6323, 0.8695], ["O", 0.3283, 0.1714, 0.6635], ["Sc", 0.7234, 0.3609, 0.8139], ["O", 0.3553, 0.1904, 0.9608], ["O", 0.1648, 0.7514, 0.7309], ["O", 0.9251, 0.6975, 0.7746], ["Zr", 0.984, 0.8016, 0.9325], ["Sc", 0.1707, 0.628, 0.6962], ["O", 0.3842, 0.0448, 0.9036], ["O", 0.6855, 0.7203, 0.7857], ["O", 0.4054, 0.0142, 0.8333], ["Sc", 0.8246, 0.2698, 0.8737], ["O", 0.3151, 0.3073, 0.7893], ["Sc", 0.8439, 0.5283, 0.6892], ["O", 0.3853, 0.5501, 0.8313], ["O", 0.5087, 0.3428, 0.9025], ["O", 0.9963, 0.9906, 0.6628], ["O", 0.7059, 0.6199, 0.8363], ["O", 0.885, 0.1303, 0.8919], ["Zr", 0.5225, 0.5096, 0.8056], ["O", 0.5989, 0.8797, 0.8496], ["O", 0.4555, 0.5604, 0.7638], ["O", 0.8456, 0.6575, 0.9631], ["Zr", 0.8268, 0.8287, 0.6912], ["O", 0.677, 0.3567, 0.6633], ["O", 0.1257, 0.2747, 0.9361], ["Zr", 0.5238, 0.7817, 0.7594], ["O", 0.4089, 0.8093, 0.7941], ["O", 0.9528, 0.9811, 0.7223], ["Sc", 0.4375, 0.6925, 0.8693], ["O", 0.2829, 0.5371, 0.7138], ["O", 0.3367, 0.5068, 0.9044], ["Sc", 0.5334, 0.1841, 0.9336], ["O", 0.6281, 0.4337, 0.7799], ["O", 0.887, 0.7073, 0.7169], ["O", 0.6683, 0.8317, 0.9613], ["O", 0.9074, 0.9062, 0.9089], ["O", 0.1861, 0.8186, 0.666], ["O", 0.4524, 0.8038, 0.9072], ["Sc", 0.8527, 0.4433, 0.9335], ["O", 0.3431, 0.6889, 0.9613], ["O", 0.8327, 0.6755, 0.661], ["O", 0.6598, 0.8148, 0.6631]]}, "definitions": "The barrier for holes is the channel's valence edge less the insulator's, and that for electrons is the insulator's conduction edge less the channel's. By our own rule, the glass's valence edge passes over one filled level for every 20 anions, which in oxides usually puts it 0.2 to 0.7 eV under the highest, and with nitrogen can put it further. Its conduction edge passes over up to as many empty levels that are spread over fewer than ten atoms.", "run_times": ["r²SCAN and HSE06 on the channel's crystal (8 atoms): 8 s on 16 vCPUs (Intel Xeon).", "melt, quench and vibrations of the glass with PET-MAD, 6 runs (108 atoms): 1,836 to 2,384 s each on 4 vCPUs (AMD EPYC).", "r²SCAN relaxation of the glass in the DFT code, 6 runs (108 atoms): 117 to 609 s each on 16 vCPUs (AMD EPYC, Intel Xeon).", "levels of the glass in the DFT code, once with HSE06 and twice with dielectric-dependent PBE0, 6 runs (108 atoms): 247 to 283 s each on 16 vCPUs (AMD EPYC).", "melt and quench of the insulator on the channel with PET-MAD, 10 runs (280 atoms): 888 to 2,321 s each on 16 vCPUs (AMD EPYC, Intel Xeon).", "r²SCAN relaxation of the stack in the DFT code, 10 runs (376 atoms): 186 to 505 s each on 16 vCPUs (AMD EPYC, Intel Xeon)."]}